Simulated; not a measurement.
{"formula": "K2Sn(SH)6", "space_group": "R-3", "property": "band gap", "method": {"name": "HSE06, without phonons or spin–orbit coupling, but for the values that name the coupling", "program": "dft", "known_error": "In our tests on 150 semiconductors to which it gave 1 to 4 eV, HSE06 missed the measured gap by 0.3 eV on average, and was up to about 1 eV too narrow in ionic ones."}, "notes": ["HSE06's band edges were sought on its k-mesh, at points where the ground state's bands lie at or near their edges, and where its own levels pointed to a narrower gap. So a place that symmetry doesn't fix is usually taken from those bands, and is only rough.", "The change that spin–orbit coupling makes to the gap is from HSE06 made self-consistent with it.", "Coordinates of k are in the reciprocal axes of the conventional cell."], "structure": {"cell": {"a": 7.689, "c": 16.653}, "sites": [["K", "6c", 0, 0, 0.2686], ["Sn", "3a", 0, 0, 0], ["H", "18f", 0.0046, 0.4461, 0.7969], ["S", "18f", 0.0183, 0.5892, 0.7457]], "relaxed_in": "r²SCAN+rVV10", "starting_structure": "a calculated one, made by putting other elements into a structure from the Materials Project or the Crystallography Open Database and relaxing it with the learned potential PET-OMat"}, "values": {"band_gap_eV": 3.13, "gap_type": "indirect", "valence_top_at": "near k = (0.22, −0.06, 0.11)", "conduction_bottom_at": "Γ", "least_direct_gap_eV": 3.21, "least_direct_gap_at": "Γ", "band_gap_with_spin_orbit_eV": 3.13, "least_direct_gap_with_spin_orbit_eV": 3.2}, "ground_state": {"method": "r²SCAN+rVV10", "program": "dft", "energy_above_hull_meV_per_atom": 0, "band_gap_eV": 2.47, "band_gap_with_spin_orbit_eV": 2.47, "magnetic_order": "none"}, "notes_on_the_results": {"notes": ["At their nearest, the two edges' k-points lie 0.19 Å⁻¹ apart."]}, "run_times": {"this_property": ["HSE06 single point with band energies, 2 runs (15 atoms): 10 s (16 k-points, bands at 1 k-point) and 16 s (50 k-points, bands at 3 k-points) on 16 vCPUs (AMD EPYC).", "HSE06+SOC single point with band energies (15 atoms, 16 k-points, bands at 1 k-point): 42 s on 16 vCPUs (AMD EPYC).", "Together these used 18 vCPU-minutes."]}}